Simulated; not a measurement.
{"formula": "AuRhS2", "space_group": "C2/c", "property": "relaxed structure and formation energy", "method": {"name": "r²SCAN", "program": "dft", "known_error": "On compounds other than oxides and halides in our tests, it missed measured formation enthalpies by 0.06 eV per atom and volumes by 1.6% on average. Its competing phases and elements may have used any of our builds. Put on one zero, their energies agreed within 0.13 meV per atom in nine of ten, but about one magnetic run in fifty ended in another state."}, "notes": ["A learned potential took the relaxation's first steps, and DFT finished it. No distortion of lower symmetry was looked for, except any that an order of spins or orbitals brings, so the crystal may be unstable against one.", "The values with spin–orbit coupling rest on a further run, with no atom moved. All the others leave it out.", "The hull is built from a list of measured and predicted phases of these elements, in the same method. Most of those were relaxed by a learned potential and then loosely by DFT, which in a few left the potential's cell as it was.", "In our tests the cohesive energies of 22 transition metals missed by 0.4 eV per atom on average, and a compound carries its elements' errors in proportion.", "The formation energy is relative to fcc Au, fcc Rh and orthorhombic S₈."], "caution": "Some of these results are doubtful; see the notes after them.", "structure": {"cell": {"a": 14.077, "b": 3.55, "c": 6.176, "beta": 106.69}, "sites": [["Au", "4a", 0, 0, 0], ["Rh", "4c", 0.25, 0.25, 0], ["S", "8f", 0.1614, 0.237, 0.6109]], "relaxed_in": "r²SCAN", "before_relaxation": {"source": "a calculated one from the Alexandria database", "space_group": "C2/c", "cell": {"a": 14.142, "b": 3.584, "c": 6.238, "beta": 106.69}, "sites": [["Au", "4a", 0, 0, 0], ["Rh", "4c", 0.25, 0.25, 0], ["S", "8f", 0.1624, 0.2369, 0.612]]}}, "values": {"formation_energy_eV_per_atom": -0.434, "energy_above_hull_meV_per_atom": 70, "cohesive_energy_eV_per_atom": 4.13, "band_gap_eV": 0.42, "gap_is_direct": false, "least_direct_gap_eV": 0.6, "density_g_per_cm3": 8.18, "volume_Å3_per_atom": 18.48, "magnetic_order": "none", "formation_energy_with_spin_orbit_eV_per_atom": -0.427, "band_gap_with_spin_orbit_eV": 0.39, "least_direct_gap_with_spin_orbit_eV": 0.56, "dimensions_of_bonding": 3, "is_polar": false, "nearest_neighbours_Å": {"Au–S": 2.33, "Rh–S": 2.35}, "neighbours": {"Au": "2 S at 2.33 Å (180° apart) [2 more S at 3.47 Å]", "Rh": "6 S (2 at 2.35, 2 at 2.37 and 2 at 2.41 Å) [RhS₆ octahedron, angles 82 to 98°]", "S": "1 Au at 2.33 Å and 3 Rh (1 at 2.35, 1 at 2.37 and 1 at 2.41 Å)"}, "shortest_distances_of_other_pairs_Å": {"Au–Au": 3.09, "Rh–Rh": 3.55, "Au–Rh": 3.63}, "lowest_mixture_of_other_formulas": [{"formula": "Rh2S3", "space_group": "Pbcn", "share_of_atoms": 0.625, "formation_energy_eV_per_atom": -0.626, "structure_is_from": "the Materials Project"}, {"formula": "Au2S", "space_group": "Pn-3m", "share_of_atoms": 0.375, "formation_energy_eV_per_atom": -0.112, "structure_is_from": "the Materials Project"}], "energy_above_that_mixture_meV_per_atom": -1}, "notes_on_the_results": {"notes": ["With a gap as narrow as this crystal's, r²SCAN can put the wrong valley lowest, as it does in Ge.", "Through its 6 S, Rh shares edges with 6 Rh. That count leaves out Au.", "The crystal lies 70 meV per atom above another structure of this formula, one from OQMD in space group R-3m. That structure has a formation energy of −0.504 eV per atom and 19.0 Å³ per atom, and is listed with 4 atoms in its primitive cell. On its own mesh of k-points, that structure's gap is 1.1 eV in r²SCAN.", "No moments survive from a start with parallel spins.", "The band gap is indirect, from a point near k = (0, 0.45, 0) to a point near k = (0.16, 0.01, −0.36). The least direct gap lies at a point near k = (0, 0.47, 0). Here k is in the reciprocal axes of the conventional cell.", "In r²SCAN, a gap as narrow as this crystal's is often half the real one, or less."]}, "run_times": {"relaxation_and_ground_state": ["The learned potential PET-MAD, first guess at the structure, which DFT may not use (8 atoms): 11 s on 4 vCPUs (AMD EPYC).", "r²SCAN single point, 3 runs (8 atoms): from 8 s (80 k-points) to 14 s (288 k-points) on 4 vCPUs, summing to 34 s.", "r²SCAN relaxation (8 atoms, 135 k-points, 5 steps): 9 s on 16 vCPUs (AMD EPYC).", "r²SCAN single point with band energies (8 atoms, 160 k-points, bands at 256 k-points): 6 s on 16 vCPUs (Intel Xeon).", "r²SCAN single point with band energies, 2 runs (8 atoms, 160 k-points): 8 s (bands at 30 k-points) and 11 s (bands at 42 k-points) on 4 vCPUs (AMD EPYC).", "r²SCAN+SOC single point with band energies (8 atoms, 80 k-points, bands at 13 k-points): 8 s on 16 vCPUs (AMD EPYC).", "Together these used 10 vCPU-minutes."]}}